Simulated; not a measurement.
{"pair": "P–Ag", "atomic_numbers": [15, 47], "series": ["Short-range repulsion between P and another atom", "Short-range repulsion between Ag and another atom"], "about": "The energy of two neutral atoms as they're pushed together, over that of the separate atoms in the same method. It sets how an ion scatters and slows in plasma etching, sputtering and implantation. Each value is that of the lowest electronic state found with the nuclei at rest. A real collision can be too fast to stay in that state, and can eject electrons, and in a solid the neighbours change the last few eV.", "method": "All-electron calculations in PySCF, spin-unrestricted, with scalar relativity (spin-free X2C), Gaussian nuclei, density fitting and no spin–orbit coupling. The basis is Dyall's uncontracted all-electron triple-zeta one, to which we added even-tempered diffuse functions, and d and f functions in its gaps. It has no counterpoise correction. Of the functionals, r²SCAN is the main one, and only ωB97M-V has a term for dispersion.", "search": "At each distance r²SCAN searched the spins and the numbers of filled σ, π, δ and φ orbitals, in the like double-zeta basis, with real orbitals and the symmetry C2v. It moved one electron at a time, tried the neighbouring distances' configurations and orbitals, and tried opposite spins on the two atoms. The other methods ranked up to twelve of its configurations within 2 eV of its lowest, in that basis. Its own lowest few and each of theirs were then run in the triple-zeta basis, where each method gives its lowest. They all start from r²SCAN's orbitals, so they can miss a state that it puts higher or lacks, as where Hartree–Fock would part the two spins further, or slide into another of the same symmetry. No solution's stability was tested, so one may be a saddle point, and too high. For each free atom, up to eight within 2 eV were run in every method. A d-block atom was also run from every high-spin filling of its s and d orbitals, and of their hybrids. Under about 100 eV, Hartree–Fock then made a like search of its own for the pair, and gives the lower of its two results. MP2 and CCSD(T) weren't run on that search's states.", "correlated_methods": "CCSD(T) is unrestricted MP2 in the triple-zeta basis, plus the difference between CCSD(T) and MP2 in the double-zeta one, without its highest empty orbitals. For the pair it's the lowest over the configurations that are lowest in r²SCAN, ωB97M-V or MP2. A run with an amplitude over 0.6 has broken down, and isn't counted, for the pair or for an atom. CCSD(T) also needs the same Hartree–Fock determinant in both bases. So under 100 eV it isn't given where a jump in the difference between their MP2 correlation energies suggests otherwise, as at about 0.2% of points. MP2 and CCSD(T) correlate the outer 32 of the 62 electrons, and are given only at distances where a gap still lies between those and the rest. In MP2 tests of four heavy pairs that freeze shallow shells, that raised the repulsion by up to 4% at 20 to 110 eV, and by up to 16% at a few eV.", "formulas": "ZBL, Kr–C and Molière aren't calculations of this pair. They're the general screened Coulomb formulas that simulators of sputtering and implantation use, with the last two on Firsov's screening length, as in SDTrimSP's manual (Mutzke et al., report IPP 2019-02).", "numerical_checks": "A sample of 89 pairs was searched again, about twice as widely. Atoms with open d shells are the hardest to search, and there is one such atom in 39 of those pairs, and two in 14. Of the sample's 1845 distances, the second search was over 0.05 eV lower at 5 (at worst by 0.08 eV, for Mg–La at 2.2 Å, or 4% of its energy of 2.11 eV), and the first at 4 (at worst by 0.12 eV, for Br–Zr at 2 Å, or 7.1% of its energy of -1.67 eV). At 24 test geometries of 12 pairs, a much finer grid, exact integrals on the same density, and dropping fewer nearly dependent functions each moved r²SCAN's repulsion by at most 0.004 eV, and at most 0.7%.", "lab_check": "This sort of pair hasn't been checked against measurements, which we have only for pairs of noble gases. Pairs of noble gases missed our check against 26 curves of 14 pairs, which were fitted to the scattering of fast beams between 1954 and 1974, and mostly come from one review (Leonas, Sov. Phys. Usp. 15, 266 (1973)). At the middles of those curves, from 0.4 to 78 eV, r²SCAN's closest approach is off by a mean 5.4% (the mark was 5%, the signed mean is +3.7% and the worst 13%), CCSD(T)'s by 5.4% and the ZBL formula's by 9.7%. In its changes between pairs, of a mean 0.61 Å, r²SCAN is off by 21% (the mark was a third), with the right sign in 219 of the 222 over 0.1 Å.", "free_atoms_in_r²SCAN": {"P": {"spin": 3, "highest_filled_level_eV": -6.68}, "Ag": {"spin": 1, "highest_filled_level_eV": -4.94}}, "energies_eV": [{"distance_Å": 0.25, "r²SCAN": 7618.8, "LDA": 7600.9, "PBE0": 7615.6, "ωB97M-V": 7619.4, "Hartree–Fock": 7628.6, "MP2": 7623.0, "CCSD(T)": 7623.6, "ZBL": 7648.0, "Kr–C": 7546.2, "Molière": 7514.7}, {"distance_Å": 0.3, "r²SCAN": 5053.8, "LDA": 5038.0, "PBE0": 5051.4, "ωB97M-V": 5054.7, "Hartree–Fock": 5064.0, "MP2": 5058.0, "CCSD(T)": 5058.6, "ZBL": 4982.6, "Kr–C": 4953.0, "Molière": 5095.2}, {"distance_Å": 0.35, "r²SCAN": 3516.5, "LDA": 3503.0, "PBE0": 3514.5, "ωB97M-V": 3517.0, "Hartree–Fock": 3525.8, "MP2": 3519.6, "CCSD(T)": 3520.3, "ZBL": 3386.5, "Kr–C": 3384.4, "Molière": 3616.2}, {"distance_Å": 0.4, "r²SCAN": 2467.9, "LDA": 2457.5, "PBE0": 2466.2, "ωB97M-V": 2468.0, "Hartree–Fock": 2473.4, "MP2": 2468.8, "CCSD(T)": 2469.3, "ZBL": 2379.2, "Kr–C": 2384.5, "Molière": 2650.9}, {"distance_Å": 0.45, "r²SCAN": 1767.1, "LDA": 1758.5, "PBE0": 1765.9, "ωB97M-V": 1767.1, "Hartree–Fock": 1771.5, "MP2": 1767.2, "CCSD(T)": 1767.7, "ZBL": 1716.6, "Kr–C": 1721.7, "Molière": 1989.4}, {"distance_Å": 0.5, "r²SCAN": 1298.5, "LDA": 1290.9, "PBE0": 1297.6, "ωB97M-V": 1298.6, "Hartree–Fock": 1302.8, "MP2": 1298.4, "CCSD(T)": 1299.0, "ZBL": 1266.0, "Kr–C": 1268.7, "Molière": 1519.1}, {"distance_Å": 0.6, "r²SCAN": 747.3, "LDA": 741.1, "PBE0": 746.7, "ωB97M-V": 747.3, "Hartree–Fock": 751.4, "MP2": 747.2, "CCSD(T)": 747.7, "ZBL": 724.9, "Kr–C": 723.5, "Molière": 919.0}, {"distance_Å": 0.7, "r²SCAN": 457.6, "LDA": 452.5, "PBE0": 457.2, "ωB97M-V": 457.8, "Hartree–Fock": 461.7, "MP2": 457.6, "CCSD(T)": 458.0, "ZBL": 437.3, "Kr–C": 434.3, "Molière": 574.9}, {"distance_Å": 0.8, "r²SCAN": 283.2, "LDA": 279.2, "PBE0": 283.2, "ωB97M-V": 283.8, "Hartree–Fock": 287.6, "MP2": 283.2, "CCSD(T)": 284.0, "ZBL": 274.2, "Kr–C": 271.1, "Molière": 367.9}, {"distance_Å": 0.9, "r²SCAN": 170.9, "LDA": 167.9, "PBE0": 171.0, "ωB97M-V": 171.3, "Hartree–Fock": 174.2, "MP2": 170.9, "CCSD(T)": 171.4, "ZBL": 177.2, "Kr–C": 174.3, "Molière": 239.3}, {"distance_Å": 1.0, "r²SCAN": 104.1, "LDA": 101.9, "PBE0": 104.4, "ωB97M-V": 104.6, "Hartree–Fock": 106.8, "MP2": 104.1, "CCSD(T)": 104.5, "ZBL": 117.3, "Kr–C": 114.6, "Molière": 157.7}, {"distance_Å": 1.1, "r²SCAN": 64.48, "LDA": 62.43, "PBE0": 64.79, "ωB97M-V": 64.96, "Hartree–Fock": 67.2, "MP2": 64.29, "CCSD(T)": 64.79, "ZBL": 79.25, "Kr–C": 76.69, "Molière": 105.0}, {"distance_Å": 1.2, "r²SCAN": 40.37, "LDA": 38.58, "PBE0": 40.72, "ωB97M-V": 40.84, "Hartree–Fock": 43.35, "MP2": 40.19, "CCSD(T)": 40.66, "ZBL": 54.53, "Kr–C": 52.03, "Molière": 70.49}, {"distance_Å": 1.3, "r²SCAN": 25.36, "LDA": 23.74, "PBE0": 25.73, "ωB97M-V": 25.83, "Hartree–Fock": 28.43, "MP2": 25.21, "CCSD(T)": 25.67, "ZBL": 38.13, "Kr–C": 35.68, "Molière": 47.65}, {"distance_Å": 1.4, "r²SCAN": 15.72, "LDA": 14.23, "PBE0": 16.1, "ωB97M-V": 16.18, "Hartree–Fock": 18.86, "MP2": 15.47, "CCSD(T)": 15.97, "ZBL": 27.07, "Kr–C": 24.67, "Molière": 32.4}, {"distance_Å": 1.5, "r²SCAN": 9.393, "LDA": 8.022, "PBE0": 9.775, "ωB97M-V": 9.849, "Hartree–Fock": 12.54, "MP2": 9.234, "CCSD(T)": 9.843, "ZBL": 19.48, "Kr–C": 17.18, "Molière": 22.15}, {"distance_Å": 1.6, "r²SCAN": 5.198, "LDA": 3.943, "PBE0": 5.575, "ωB97M-V": 5.641, "Hartree–Fock": 8.272, "MP2": 5.092, "CCSD(T)": 5.65, "ZBL": 14.2, "Kr–C": 12.04, "Molière": 15.21}, {"distance_Å": 1.8, "r²SCAN": 0.618, "LDA": -0.421, "PBE0": 0.955, "ωB97M-V": 0.999, "Hartree–Fock": 3.338, "MP2": 0.714, "CCSD(T)": 1.062, "ZBL": 7.802, "Kr–C": 5.987, "Molière": 7.25}, {"distance_Å": 2.0, "r²SCAN": -1.234, "LDA": -2.088, "PBE0": -0.961, "ωB97M-V": -0.952, "Hartree–Fock": 1.015, "MP2": -0.977, "CCSD(T)": -0.812, "ZBL": 4.457, "Kr–C": 3.02, "Molière": 3.5}, {"distance_Å": 2.2, "r²SCAN": -1.823, "LDA": -2.531, "PBE0": -1.617, "ωB97M-V": -1.642, "Hartree–Fock": -0.002, "MP2": -1.479, "CCSD(T)": -1.441, "ZBL": 2.629, "Kr–C": 1.54, "Molière": 1.706}], "closest_approach": {"about": "The turning point of a head-on collision with that energy in the centre-of-mass frame, by interpolating each method's energies.", "values": [{"energy_eV": 1, "distance_Å": {"r²SCAN": 1.774, "LDA": 1.712, "PBE0": 1.797, "ωB97M-V": 1.8, "Hartree–Fock": 2.002, "MP2": 1.779, "CCSD(T)": 1.804, "ZBL": 2.592, "Kr–C": 2.33, "Molière": 2.35}, "formulas'_errors_in_%_of_r²SCAN's_distance": {"ZBL": 46.1, "Kr–C": 31.3, "Molière": 32.5}, "of_the_methods_but_Hartree–Fock": {"spread_in_%_of_r²SCAN's_distance": 5.2, "against_ZBL": "all stop the atoms closer together"}}, {"energy_eV": 3, "distance_Å": {"r²SCAN": 1.675, "LDA": 1.631, "PBE0": 1.69, "ωB97M-V": 1.692, "Hartree–Fock": 1.821, "MP2": 1.673, "CCSD(T)": 1.693, "ZBL": 2.149, "Kr–C": 2.002, "Molière": 2.043}, "formulas'_errors_in_%_of_r²SCAN's_distance": {"ZBL": 28.3, "Kr–C": 19.5, "Molière": 22.0}, "of_the_methods_but_Hartree–Fock": {"spread_in_%_of_r²SCAN's_distance": 3.7, "against_ZBL": "all stop the atoms closer together"}}, {"energy_eV": 10, "distance_Å": {"r²SCAN": 1.488, "LDA": 1.463, "PBE0": 1.496, "ωB97M-V": 1.497, "Hartree–Fock": 1.555, "MP2": 1.485, "CCSD(T)": 1.497, "ZBL": 1.715, "Kr–C": 1.653, "Molière": 1.713}, "formulas'_errors_in_%_of_r²SCAN's_distance": {"ZBL": 15.2, "Kr–C": 11.0, "Molière": 15.1}, "of_the_methods_but_Hartree–Fock": {"spread_in_%_of_r²SCAN's_distance": 2.3, "against_ZBL": "all stop the atoms closer together"}}, {"energy_eV": 30, "distance_Å": {"r²SCAN": 1.264, "LDA": 1.252, "PBE0": 1.267, "ωB97M-V": 1.267, "Hartree–Fock": 1.287, "MP2": 1.263, "CCSD(T)": 1.266, "ZBL": 1.37, "Kr–C": 1.347, "Molière": 1.42}, "formulas'_errors_in_%_of_r²SCAN's_distance": {"ZBL": 8.4, "Kr–C": 6.5, "Molière": 12.4}, "of_the_methods_but_Hartree–Fock": {"spread_in_%_of_r²SCAN's_distance": 1.2, "against_ZBL": "all stop the atoms closer together"}}, {"energy_eV": 100, "distance_Å": {"r²SCAN": 1.008, "LDA": 1.004, "PBE0": 1.009, "ωB97M-V": 1.009, "Hartree–Fock": 1.014, "MP2": 1.008, "CCSD(T)": 1.009, "ZBL": 1.04, "Kr–C": 1.034, "Molière": 1.112}, "formulas'_errors_in_%_of_r²SCAN's_distance": {"ZBL": 3.1, "Kr–C": 2.5, "Molière": 10.3}, "of_the_methods_but_Hartree–Fock": {"spread_in_%_of_r²SCAN's_distance": 0.5, "against_ZBL": "all stop the atoms closer together"}}, {"energy_eV": 300, "distance_Å": {"r²SCAN": 0.788, "LDA": 0.785, "PBE0": 0.788, "ωB97M-V": 0.789, "Hartree–Fock": 0.791, "MP2": 0.788, "CCSD(T)": 0.789, "ZBL": 0.78, "Kr–C": 0.778, "Molière": 0.847}, "formulas'_errors_in_%_of_r²SCAN's_distance": {"ZBL": -1.0, "Kr–C": -1.3, "Molière": 7.5}, "of_the_methods_but_Hartree–Fock": {"spread_in_%_of_r²SCAN's_distance": 0.4, "against_ZBL": "all stop the atoms farther apart"}}, {"energy_eV": 1000, "distance_Å": {"r²SCAN": 0.546, "LDA": 0.544, "PBE0": 0.545, "ωB97M-V": 0.546, "Hartree–Fock": 0.546, "MP2": 0.546, "CCSD(T)": 0.546, "ZBL": 0.541, "Kr–C": 0.541, "Molière": 0.583}, "formulas'_errors_in_%_of_r²SCAN's_distance": {"ZBL": -0.8, "Kr–C": -0.8, "Molière": 6.8}, "of_the_methods_but_Hartree–Fock": {"spread_in_%_of_r²SCAN's_distance": 0.2, "against_ZBL": "all stop the atoms farther apart"}}, {"energy_eV": 3000, "distance_Å": {"r²SCAN": 0.3722, "LDA": 0.3716, "PBE0": 0.3721, "ωB97M-V": 0.3722, "Hartree–Fock": 0.3725, "MP2": 0.3723, "CCSD(T)": 0.3723, "ZBL": 0.3667, "Kr–C": 0.3668, "Molière": 0.3796}, "formulas'_errors_in_%_of_r²SCAN's_distance": {"ZBL": -1.5, "Kr–C": -1.5, "Molière": 2.0}, "of_the_methods_but_Hartree–Fock": {"spread_in_%_of_r²SCAN's_distance": 0.2, "against_ZBL": "all stop the atoms farther apart"}}]}, "momentum_transfer_cross_section": {"about": "The classical scattering integral of 1 − cos θ over the impact area, at that energy in the centre-of-mass frame, by our own quadrature. A calculated curve counts only where it's positive, so the pair's attraction is left out. The nuclear stopping is the energy that the moving atom loses to one at rest, integrated over the impact area, and so is that area times half its loss in a head-on collision. It's for the elements' mean masses, and leaves out electronic stopping.", "values": [{"energy_eV": 100, "area_Å²": {"r²SCAN": 3.7, "LDA": 3.66, "PBE0": 3.71, "ωB97M-V": 3.71, "Hartree–Fock": 3.74, "MP2": 3.7, "CCSD(T)": 3.7, "ZBL": 4.03, "Kr–C": 3.97, "Molière": 4.53}, "formulas'_errors_in_%_of_r²SCAN's_area": {"ZBL": 8.8, "Kr–C": 7.2, "Molière": 22.4}, "nuclear_stopping": {"P on Ag": {"energy_in_the_laboratory_eV": 129, "eV_Å²": {"r²SCAN": 165.0, "ZBL": 180.0}}, "Ag on P": {"energy_in_the_laboratory_eV": 448, "eV_Å²": {"r²SCAN": 575.0, "ZBL": 626.0}}}}, {"energy_eV": 300, "area_Å²": {"r²SCAN": 2.33, "LDA": 2.31, "PBE0": 2.33, "ωB97M-V": 2.33, "Hartree–Fock": 2.34, "MP2": 2.33, "CCSD(T)": 2.33, "ZBL": 2.34, "Kr–C": 2.32, "Molière": 2.74}, "formulas'_errors_in_%_of_r²SCAN's_area": {"ZBL": 0.5, "Kr–C": -0.1, "Molière": 17.7}, "nuclear_stopping": {"P on Ag": {"energy_in_the_laboratory_eV": 386, "eV_Å²": {"r²SCAN": 311.0, "ZBL": 313.0}}, "Ag on P": {"energy_in_the_laboratory_eV": 1345, "eV_Å²": {"r²SCAN": 1080.0, "ZBL": 1090.0}}}}, {"energy_eV": 1000, "area_Å²": {"r²SCAN": 1.21, "LDA": 1.2, "PBE0": 1.21, "ωB97M-V": 1.21, "Hartree–Fock": 1.21, "MP2": 1.21, "CCSD(T)": 1.21, "ZBL": 1.17, "Kr–C": 1.17, "Molière": 1.39}, "formulas'_errors_in_%_of_r²SCAN's_area": {"ZBL": -2.8, "Kr–C": -2.9, "Molière": 14.6}, "nuclear_stopping": {"P on Ag": {"energy_in_the_laboratory_eV": 1287, "eV_Å²": {"r²SCAN": 539.0, "ZBL": 524.0}}, "Ag on P": {"energy_in_the_laboratory_eV": 4483, "eV_Å²": {"r²SCAN": 1880.0, "ZBL": 1830.0}}}}, {"energy_eV": 3000, "area_Å²": {"r²SCAN": 0.583, "LDA": 0.581, "PBE0": 0.582, "ωB97M-V": 0.582, "Hartree–Fock": 0.583, "MP2": 0.583, "CCSD(T)": 0.583, "ZBL": 0.567, "Kr–C": 0.569, "Molière": 0.637}, "formulas'_errors_in_%_of_r²SCAN's_area": {"ZBL": -2.6, "Kr–C": -2.4, "Molière": 9.3}, "nuclear_stopping": {"P on Ag": {"energy_in_the_laboratory_eV": 3861, "eV_Å²": {"r²SCAN": 780.0, "ZBL": 759.0}}, "Ag on P": {"energy_in_the_laboratory_eV": 13448, "eV_Å²": {"r²SCAN": 2720.0, "ZBL": 2640.0}}}}]}, "electronic_states": {"about": "In r²SCAN. The screening is the energy as a share of the bare nuclei's repulsion. The spin is the excess of electrons with one spin over those with the other, or 2S. Where S² is well over S(S + 1), the determinant mixes several spin states, and its spin needn't be the true ground state's. Other methods' spins are given where their lowest configuration's differs. A dipole is positive if the second atom's end is. The next configuration's energy is over the lowest's, and is given only where one that was run lies within 1 eV. It has to differ in its numbers of σ, π, δ or φ electrons, or of doubly filled orbitals.", "values": [{"distance_Å": 0.25, "screening": 0.188, "electrons": "24 σ, 28 π, 10 δ", "spin": 2, "S²": 2.01, "highest_filled_level_eV": -7.5, "dipole_D": -1.14, "starts_tried": 14}, {"distance_Å": 0.3, "screening": 0.149, "electrons": "25 σ, 28 π, 9 δ", "spin": 2, "S²": 2.01, "highest_filled_level_eV": -7.47, "dipole_D": -0.93, "next_configuration_eV": 0.47, "starts_tried": 16}, {"distance_Å": 0.35, "screening": 0.121, "electrons": "26 σ, 28 π, 8 δ", "spin": 0, "S²": 0.0, "highest_filled_level_eV": -7.72, "dipole_D": -1.21, "starts_tried": 8}, {"distance_Å": 0.4, "screening": 0.0972, "electrons": "26 σ, 28 π, 8 δ", "spin": 0, "S²": 0.0, "highest_filled_level_eV": -7.32, "dipole_D": -1.19, "starts_tried": 6}, {"distance_Å": 0.45, "screening": 0.0783, "electrons": "26 σ, 28 π, 8 δ", "spin": 0, "S²": 0.0, "highest_filled_level_eV": -6.76, "dipole_D": -0.76, "starts_tried": 5}, {"distance_Å": 0.5, "screening": 0.064, "electrons": "26 σ, 28 π, 8 δ", "spin": 0, "S²": 0.0, "highest_filled_level_eV": -6.4, "dipole_D": -0.1, "starts_tried": 5}, {"distance_Å": 0.6, "screening": 0.0442, "electrons": "26 σ, 28 π, 8 δ", "spin": 0, "S²": 0.0, "highest_filled_level_eV": -6.48, "dipole_D": 1.03, "starts_tried": 6}, {"distance_Å": 0.7, "screening": 0.0316, "electrons": "26 σ, 28 π, 8 δ", "spin": 0, "S²": 0.0, "highest_filled_level_eV": -7.07, "dipole_D": 2.34, "starts_tried": 6}, {"distance_Å": 0.8, "screening": 0.0223, "electrons": "27 σ, 27 π, 8 δ", "spin": 2, "S²": 2.01, "highest_filled_level_eV": -5.83, "dipole_D": 0.87, "spin_in_other_methods": {"LDA": 0, "ωB97M-V": 0, "MP2": 0}, "next_configuration_eV": 0.25, "starts_tried": 11}, {"distance_Å": 0.9, "screening": 0.0151, "electrons": "27 σ, 27 π, 8 δ", "spin": 2, "S²": 2.01, "highest_filled_level_eV": -5.46, "dipole_D": 0.76, "next_configuration_eV": 0.92, "starts_tried": 11}, {"distance_Å": 1.0, "screening": 0.0103, "electrons": "27 σ, 27 π, 8 δ", "spin": 2, "S²": 2.01, "highest_filled_level_eV": -5.06, "dipole_D": 0.9, "next_configuration_eV": 0.28, "starts_tried": 11}, {"distance_Å": 1.1, "screening": 0.00699, "electrons": "28 σ, 26 π, 8 δ", "spin": 2, "S²": 2.01, "highest_filled_level_eV": -5.24, "dipole_D": -0.29, "next_configuration_eV": 0.27, "starts_tried": 12}, {"distance_Å": 1.2, "screening": 0.00477, "electrons": "28 σ, 26 π, 8 δ", "spin": 2, "S²": 2.01, "highest_filled_level_eV": -5.42, "dipole_D": 0.24, "next_configuration_eV": 0.64, "starts_tried": 11}, {"distance_Å": 1.3, "screening": 0.00325, "electrons": "28 σ, 26 π, 8 δ", "spin": 2, "S²": 2.01, "highest_filled_level_eV": -5.56, "dipole_D": 0.68, "next_configuration_eV": 0.89, "starts_tried": 11}, {"distance_Å": 1.4, "screening": 0.00217, "electrons": "28 σ, 26 π, 8 δ", "spin": 2, "S²": 2.01, "highest_filled_level_eV": -5.65, "dipole_D": 1.08, "starts_tried": 13}, {"distance_Å": 1.5, "screening": 0.00139, "electrons": "28 σ, 26 π, 8 δ", "spin": 2, "S²": 2.01, "highest_filled_level_eV": -5.71, "dipole_D": 1.45, "starts_tried": 14}, {"distance_Å": 1.6, "screening": 0.000819, "electrons": "28 σ, 26 π, 8 δ", "spin": 2, "S²": 2.01, "highest_filled_level_eV": -5.74, "dipole_D": 1.8, "starts_tried": 14}, {"distance_Å": 1.8, "screening": 0.00011, "electrons": "28 σ, 26 π, 8 δ", "spin": 2, "S²": 2.01, "highest_filled_level_eV": -5.72, "dipole_D": 2.34, "starts_tried": 15}, {"distance_Å": 2.0, "screening": -0.000243, "electrons": "28 σ, 26 π, 8 δ", "spin": 2, "S²": 2.01, "highest_filled_level_eV": -5.74, "dipole_D": 2.66, "starts_tried": 15}, {"distance_Å": 2.2, "screening": -0.000395, "electrons": "28 σ, 26 π, 8 δ", "spin": 2, "S²": 2.01, "highest_filled_level_eV": -5.73, "dipole_D": 2.8, "starts_tried": 15}]}, "convergence_with_the_basis": [{"distance_Å": 0.35, "r²SCAN_eV": {"double_zeta": 3547.0, "triple_zeta": 3516.5, "quadruple_zeta": 3513.2}, "triple_over_quadruple_in_%": 0.1}, {"distance_Å": 0.8, "r²SCAN_eV": {"double_zeta": 286.4, "triple_zeta": 283.2, "quadruple_zeta": 282.7}, "triple_over_quadruple_in_%": 0.2}, {"distance_Å": 1.3, "r²SCAN_eV": {"double_zeta": 26.09, "triple_zeta": 25.36, "quadruple_zeta": 25.25}, "triple_over_quadruple_in_%": 0.4}, {"distance_Å": 1.6, "r²SCAN_eV": {"double_zeta": 5.517, "triple_zeta": 5.198, "quadruple_zeta": 5.157}, "triple_over_quadruple_in_%": 0.8}], "against_VASP": {"about": "How close VASP's PAW files can come. These are other runs than those above: r²SCAN without spin and with Fermi smearing of 0.3 eV, for the pair and its atoms, so that both codes treat spin and occupations alike. The values are free energies. VASP had its PBE-made files, a cubic box of 11 Å and the stated cutoff. Its error is against PySCF with all electrons, and includes those of its frozen cores, its overlapping spheres, its cutoff and its box, and that of PySCF's basis. The box's reached 3.5% in tests with Cs, at 3 eV. VASP's error is given as a percentage only where the all-electron repulsion is over 3 eV. A null is a run that didn't converge or finish, as VASP's may not where its spheres overlap far.", "values": [{"distance_Å": 0.9, "all_electrons_eV": 169.6, "VASP_eV": {"P and Ag at 400 eV": 101.2, "P and Ag_pv at 400 eV": 122.8, "P_h and Ag_sv_GW at 900 eV": 123.1}, "error_in_%": {"P and Ag at 400 eV": -40.3, "P and Ag_pv at 400 eV": -27.6, "P_h and Ag_sv_GW at 900 eV": -27.4}}, {"distance_Å": 1.0, "all_electrons_eV": 102.9, "VASP_eV": {"P and Ag at 400 eV": 70.12, "P and Ag_pv at 400 eV": 81.06, "P_h and Ag_sv_GW at 900 eV": 84.26}, "error_in_%": {"P and Ag at 400 eV": -31.8, "P and Ag_pv at 400 eV": -21.2, "P_h and Ag_sv_GW at 900 eV": -18.1}}, {"distance_Å": 1.1, "all_electrons_eV": 63.27, "VASP_eV": {"P and Ag at 400 eV": 49.12, "P and Ag_pv at 400 eV": 54.1, "P_h and Ag_sv_GW at 900 eV": 57.02}, "error_in_%": {"P and Ag at 400 eV": -22.4, "P and Ag_pv at 400 eV": -14.5, "P_h and Ag_sv_GW at 900 eV": -9.9}}, {"distance_Å": 1.2, "all_electrons_eV": 39.26, "VASP_eV": {"P and Ag at 400 eV": 34.19, "P and Ag_pv at 400 eV": 36.02, "P_h and Ag_sv_GW at 900 eV": 37.57}, "error_in_%": {"P and Ag at 400 eV": -12.9, "P and Ag_pv at 400 eV": -8.3, "P_h and Ag_sv_GW at 900 eV": -4.3}}, {"distance_Å": 1.3, "all_electrons_eV": 24.28, "VASP_eV": {"P and Ag at 400 eV": 23.01, "P and Ag_pv at 400 eV": 23.43, "P_h and Ag_sv_GW at 900 eV": 23.9}, "error_in_%": {"P and Ag at 400 eV": -5.3, "P and Ag_pv at 400 eV": -3.5, "P_h and Ag_sv_GW at 900 eV": -1.6}}, {"distance_Å": 1.4, "all_electrons_eV": 14.66, "VASP_eV": {"P and Ag at 400 eV": 14.57, "P and Ag_pv at 400 eV": 14.56, "P_h and Ag_sv_GW at 900 eV": 14.56}, "error_in_%": {"P and Ag at 400 eV": -0.6, "P and Ag_pv at 400 eV": -0.7, "P_h and Ag_sv_GW at 900 eV": -0.7}}, {"distance_Å": 1.5, "all_electrons_eV": 8.347, "VASP_eV": {"P and Ag at 400 eV": 8.466, "P and Ag_pv at 400 eV": 8.389, "P_h and Ag_sv_GW at 900 eV": 8.29}, "error_in_%": {"P and Ag at 400 eV": 1.4, "P and Ag_pv at 400 eV": 0.5, "P_h and Ag_sv_GW at 900 eV": -0.7}}, {"distance_Å": 1.6, "all_electrons_eV": 4.179, "VASP_eV": {"P and Ag at 400 eV": 4.25, "P and Ag_pv at 400 eV": 4.196, "P_h and Ag_sv_GW at 900 eV": 4.134}, "error_in_%": {"P and Ag at 400 eV": 1.7, "P and Ag_pv at 400 eV": 0.4, "P_h and Ag_sv_GW at 900 eV": -1.1}}, {"distance_Å": 1.8, "all_electrons_eV": -0.329, "VASP_eV": {"P and Ag at 400 eV": -0.355, "P and Ag_pv at 400 eV": -0.358, "P_h and Ag_sv_GW at 900 eV": -0.356}}, {"distance_Å": 2.0, "all_electrons_eV": -2.092, "VASP_eV": {"P and Ag at 400 eV": -2.128, "P and Ag_pv at 400 eV": -2.114, "P_h and Ag_sv_GW at 900 eV": -2.109}}, {"distance_Å": 2.2, "all_electrons_eV": -2.595, "VASP_eV": {"P and Ag at 400 eV": -2.615, "P and Ag_pv at 400 eV": -2.6, "P_h and Ag_sv_GW at 900 eV": -2.605}}]}, "run_times": ["a free atom's levels in PySCF, in r²SCAN and then Hartree–Fock, to choose its frozen core, 2 runs (1 atoms): 3 to 4 s each on 16 vCPUs (AMD EPYC).", "all-electron runs of a free atom in PySCF: a search of its configurations in r²SCAN, and then LDA, PBE0, ωB97M-V, Hartree–Fock, MP2 and CCSD(T), 2 runs (1 atoms): 10 to 135 s each on 16 vCPUs (AMD EPYC).", "all-electron runs of the pair at each distance in PySCF: a search of its configurations in r²SCAN, and then LDA, PBE0, ωB97M-V, Hartree–Fock, MP2 and CCSD(T) (2 atoms): 2,223 s on 32 vCPUs (Intel Xeon).", "a search of the pair's configurations, in all-electron Hartree–Fock in PySCF (2 atoms): 509 s on 16 vCPUs (AMD EPYC).", "all-electron runs of a free atom in PySCF, from each high-spin filling of its s and d orbitals: r²SCAN, LDA, PBE0, ωB97M-V, Hartree–Fock, MP2 and CCSD(T) (1 atoms): 34 s on 16 vCPUs (AMD EPYC).", "all-electron r²SCAN single points without spin in PySCF, of the pair and its atoms (2 atoms): 86 s on 16 vCPUs (AMD EPYC)."]}